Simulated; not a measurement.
{"step": "Si–H + H₂O → Si–OH + H₂", "site": "a dangling bond on Si, backed by two Si and one O", "place": "0.6 Å into the Si from interface 2, the lower (001) face of Si under Al₂O₃", "stack": "Al₂O₃ on Si(001)", "series": ["a molecule that takes the H off one passivated site (at H120, a dangling bond on Si, backed by two Si and one O) in a stack of Al₂O₃ on Si(001), by the molecule", "water at one passivated site (at H120, a dangling bond on Si, backed by two Si and one O) in a stack of Al₂O₃ on Si(001), by the passivant", "the step X–H + H₂O → X–OH + H₂ (X is the site's own atom), at the dangling bonds in a stack of Al₂O₃ on Si(001)"], "model": "The clean cell has 255 atoms and is 10.9 × 10.9 Å in the plane. It repeats 17 Å of Si and 15 Å of amorphous Al₂O₃, with no vacuum. The cell is a periodic stack of 17 Å of Si(001), at its own r²SCAN lattice in the plane, and 15 Å of amorphous Al₂O₃, of about 3.2 g/cm³. The channel's two faces have 24 Si–O and 4 Si–H bonds, and 2 Si–Si between their own atoms. The film has just enough oxygen to close every shell. The learned potentials NEP89 and PET-MAD melted the film and cooled it over about 110 ps, with restraints that kept the faces' chosen bonds, the layers and a small dipole, and kept it from crystallising. It was chosen from several such quenches for a clean gap and a weak field in the channel, in r²SCAN. r²SCAN made and undid 12 defects in it, to let it settle, and relaxed its atoms and its period. A real interface has many local structures, and this is only one model. The disorder of so small a cell leaves a built-in field of about 0.7 V/nm in the film, in HSE06, which shifts its levels with depth.", "method": "Plane-wave PAW DFT in our DFT code, with waves that fade out about a cutoff of 510 eV and end at 561, the one k-point (¼, ¼, ¼) and 0.01 eV of Gaussian smearing. A model of springs sketched routes for this step, with its possible partners and the sides from which they meet. A learned potential followed those, and proposed 3 routes. The meta-GGA r²SCAN took a single point at each one's top, and relaxed the ends of the lowest 2, with all atoms free in a fixed lattice. It ran a climbing-image nudged elastic band of five inner images on 1 of them. The screened hybrid HSE06 then relaxed that route's ends and band again. The values in the double range-separated hybrid HISS are single points on HSE06's structures. The values in r²SCAN+rVV10 and the GGA RPBE are single points on r²SCAN's structures. The periodic images of each stage's fitted dipole are removed by this study's own model of layered dielectrics. Every functional's start, top and end were solved with a search for lower electronic states. This is one step at one site of one model, and another mechanism can be lower. The energies have no vibrations, tunnelling or temperature.", "known_errors": "Against 10 measured activation energies of H₂'s reaction with dangling bonds and of the H's loss, with zero-point terms, HSE06 was 0.35 eV off on average (16% of their size). That missed our marks, but beat predicting no change between like cases. The others' mean misses were: HISS 0.36 eV (17%), r²SCAN 0.39 eV (18%). At the Si and Ge of a channel, its barriers counted from H₂ in the gas were on average 0.33 eV too low (21%), and its energies to free an H atom 0.48 eV too high (18%). Some of the measured barriers count from H₂ dissolved in the oxide, which could move that first error by 0.1 eV (6%) either way. Those are all in Si, SiGe, SiC or SiO₂, and no other material's, passivant's or step's energy was checked. In 162 cases drawn at random, a wider search from another seed found a top over 0.1 eV lower in r²SCAN for 11, by up to 1.05 eV (65% of its barrier). In 124 cases, VASP's r²SCAN barrier on the same structures differed by 0.01 eV on average (0.9%).", "notes": ["The two paths differ in whether Al151–O203 changes, so some of the functionals' spread may come from that."], "conventions": "The reaction energy is the end's less the start's. Each is this route's own local minimum, with the reactants or the products side by side, and their lowest form can lie well under it. Atoms keep their numbers in the clean stack, but for added ones and the site's own H, which follow those, and z runs across the layers. Each near atom is given in one periodic image, so a bond may cross the cell's edge. An IAO charge is an atom's charge in our DFT code's intrinsic atomic orbitals.", "bonds_in_HSE06": {"broken": ["Si2–H256", "O257–H259"], "formed": ["Si2–O257", "Al151–O203", "H256–H259"]}, "barrier_eV": {"HSE06": 1.46, "HISS": 1.57, "r²SCAN": 1.33, "r²SCAN+rVV10": 1.32, "RPBE": 1.16}, "reverse_barrier_eV": {"HSE06": 1.69, "HISS": 1.81, "r²SCAN": 1.45, "r²SCAN+rVV10": 1.46, "RPBE": 1.38}, "reaction_energy_eV": {"HSE06": -0.23, "HISS": -0.24, "r²SCAN": -0.11, "r²SCAN+rVV10": -0.14, "RPBE": -0.22}, "eV over the neutral passivated site alone and H₂O in the gas": {"start": {"HSE06": -0.64, "HISS": -0.73, "r²SCAN": -0.84, "r²SCAN+rVV10": -1.04, "RPBE": 0.04}, "top": {"HSE06": 0.82, "HISS": 0.84, "r²SCAN": 0.5, "r²SCAN+rVV10": 0.28, "RPBE": 1.2}, "end": {"HSE06": -0.86, "HISS": -0.97, "r²SCAN": -0.95, "r²SCAN+rVV10": -1.18, "RPBE": -0.18}}, "agreement_of_the_functionals": {"spread_of_the_barrier": "0.41 eV, or 28% of HSE06's barrier", "all_give_the_reaction_energy_one_sign": true}, "paths": {"HSE06": {"distance_along_it_angstrom": [0.0, 2.03, 3.77, 4.93, 6.62, 7.93, 9.34], "uncorrected_energy_eV": [0.0, 1.49, 0.66, 0.5, 0.25, -0.03, -0.2], "lengths_angstrom": {"Si2–H256": [1.49, 1.97, 2.42, 2.52, 3.3, 3.96, 4.34], "Si2–O257": [3.29, 2.7, 1.79, 1.78, 1.77, 1.76, 1.76], "Al151–O203": [3.09, 3.06, 2.95, 2.12, 1.94, 1.95, 1.94], "H256–H259": [1.41, 0.79, 0.74, 0.74, 0.74, 0.74, 0.74], "O257–H259": [0.97, 1.71, 2.15, 2.34, 3.05, 3.83, 4.72]}}, "r²SCAN": {"distance_along_it_angstrom": [0.0, 1.93, 3.61, 5.55, 7.21, 8.78, 9.54], "uncorrected_energy_eV": [0.0, 1.36, 0.56, 0.45, 0.1, -0.03, -0.12], "lengths_angstrom": {"Si2–H256": [1.5, 1.97, 2.41, 2.91, 3.79, 3.91, 4.34], "Si2–O257": [3.26, 2.71, 1.8, 1.78, 1.77, 1.76, 1.76], "H256–H259": [1.39, 0.79, 0.74, 0.74, 0.74, 0.74, 0.74], "O257–H259": [0.98, 1.7, 2.16, 2.73, 3.67, 4.72, 4.3]}}}, "hydrogen's_vibrations_in_r²SCAN": {"moving_atoms_with_all_others_held": ["H256", "H259"], "harmonic_modes_per_cm": {"start": [566, 761, 970, 1132, 2106, 3264], "top": ["320i", 473, 684, 865, 1093, 3551], "end": [352, 427, 440, 461, 535, 4360]}, "zero_point_energy_to_add_eV": {"barrier": {"H": -0.132, "D": -0.094}, "reverse_barrier": {"H": 0.006, "D": 0.004}, "reaction_energy": {"H": -0.138, "D": -0.098}}}, "rates": {"about": "Estimates as (kT/h) exp(−barrier/kT), with any zero-point term above, and with no entropy or tunnelling. They are for atoms that already lie as at that end, so the supply of a reactant isn't in them. A barrier under 0.15 eV has none, nor has a path with no top between its ends, or an end that is held or that lies over a dip. The isotope ratio is from the harmonic partition functions of the modes above. An error of 0.1 eV is a factor of 18 at 125 °C, and of 6 at 400 °C.", "forward at 125 °C": {"log10_per_second": {"HSE06": -3.9, "HISS": -5.3, "r²SCAN": -2.2, "r²SCAN+rVV10": -2.1, "RPBE": -0.1}, "spread_in_decades": 5.2, "rate_over_that_with_D_for_every_moving_H": 2.9}, "forward at 400 °C": {"log10_per_second": {"HSE06": 3.2, "HISS": 2.4, "r²SCAN": 4.2, "r²SCAN+rVV10": 4.3, "RPBE": 5.5}, "spread_in_decades": 3.1, "rate_over_that_with_D_for_every_moving_H": 1.9}, "reverse at 125 °C": {"log10_per_second": {"HSE06": -8.5, "HISS": -10.1, "r²SCAN": -5.5, "r²SCAN+rVV10": -5.6, "RPBE": -4.6}, "spread_in_decades": 5.5, "rate_over_that_with_D_for_every_moving_H": 1.5}, "reverse at 400 °C": {"log10_per_second": {"HSE06": 0.4, "HISS": -0.4, "r²SCAN": 2.2, "r²SCAN+rVV10": 2.2, "RPBE": 2.8}, "spread_in_decades": 3.2, "rate_over_that_with_D_for_every_moving_H": 1.6}}, "electrons_in_HSE06": {"gap of Si, eV": 1.13, "start": {"iao_charges": {"H256": -0.15, "O257": -0.67, "H258": 0.39, "H259": 0.38, "Si2": 0.69}}, "top": {"iao_charges": {"H256": -0.01, "O257": -0.84, "H258": 0.38, "H259": 0.12, "Si2": 0.9}}, "end": {"iao_charges": {"H256": 0.0, "O257": -0.74, "H258": 0.42, "H259": 0.02, "Si2": 1.01}}}, "ends_in_HSE06": {"start": [{"atom": "H256", "bonds_angstrom": {"Si2": 1.491}}, {"atom": "O257", "bonds_angstrom": {"H259": 0.974, "H258": 1.007, "Al145": 1.881}, "bond_angles_degrees": [108.8, 109.8, 113.7]}, {"atom": "H258", "bonds_angstrom": {"O257": 1.007}}, {"atom": "H259", "bonds_angstrom": {"O257": 0.974}}, {"atom": "Si2", "bonds_angstrom": {"H256": 1.491, "O116": 1.637, "Si10": 2.298, "Si9": 2.361}, "bond_angles_degrees": [97.6, 104.9, 109.3, 113.8, 115.3, 115.4]}], "end": [{"atom": "H256", "bonds_angstrom": {"H259": 0.741}}, {"atom": "O257", "bonds_angstrom": {"H258": 0.966, "Si2": 1.759, "Al145": 2.105}, "bond_angles_degrees": [111.7, 112.8, 135.4]}, {"atom": "H258", "bonds_angstrom": {"O257": 0.966}}, {"atom": "H259", "bonds_angstrom": {"H256": 0.741}}, {"atom": "Si2", "bonds_angstrom": {"O116": 1.64, "O257": 1.759, "Si10": 2.338, "Si9": 2.357}, "bond_angles_degrees": [106.2, 107.0, 109.4, 110.2, 110.8, 113.1]}]}, "near_atoms_in_HSE06_angstrom": {"start": {"H259": [-0.33, -1.43, 0.37], "H256": [-0.19, -0.03, 0.52], "O257": [-0.29, -2.22, -0.2], "Si2": [-1.06, 0.38, 1.66], "H258": [0.62, -2.64, -0.11], "O147": [-1.95, -0.5, -1.23], "Al145": [-0.76, -1.76, -1.96], "O116": [-2.19, 1.36, 0.99], "O179": [2.03, 0.48, -2.13], "O125": [1.9, 2.29, -0.04], "Al253": [-1.66, 0.91, -2.34], "O165": [-0.24, 2.01, -2.26], "Al229": [1.43, 2.11, -1.68], "Si10": [0.55, 1.44, 2.9], "O217": [0.96, -1.99, -2.44], "Si9": [-2.14, -1.38, 2.8], "O123": [2.04, -3.25, -0.24], "O176": [-1.79, -3.2, -2.17], "O118": [0.44, 4.1, 0.99], "O119": [-3.22, -2.79, -0.06], "Si3": [-3.42, 2.4, 1.41], "Al160": [1.94, -3.45, -2.03], "O247": [-3.08, 1.95, -2.39], "Si5": [2.46, -3.45, 1.35], "O122": [-1.11, -4.68, 0.46], "Al163": [-2.21, -4.18, -0.73], "O121": [-4.25, 2.77, 0.1], "Si12": [0.72, -4.18, 2.82], "Al255": [-4.65, 2.15, -1.47], "Si4": [-0.58, 5.24, 1.59], "Al151": [-3.13, -3.28, -3.38], "O135": [1.16, -4.8, -2.68], "O203": [-3.08, 5.38, -1.23], "Al150": [-3.83, 4.88, -2.65]}, "top, those over 0.1 Å from the start": {"H259": [0.0, 0.0, 0.0], "H256": [-0.01, 0.78, 0.11], "O257": [-0.28, -1.69, -0.03], "Si2": [-1.1, 0.25, 1.66], "H258": [0.53, -2.19, 0.12], "O147": [-2.04, -0.4, -1.23], "Al145": [-0.73, -1.67, -1.78], "Si10": [0.59, 1.35, 2.8], "Si9": [-2.18, -1.49, 2.78], "O176": [-1.75, -3.11, -2.11], "O122": [-1.08, -4.57, 0.5], "O203": [-2.98, 5.39, -1.26]}, "end, those over 0.1 Å from the start": {"H259": [-1.31, 3.75, -0.79], "H256": [-2.03, 3.73, -0.63], "O257": [-0.13, -0.72, 0.14], "Si2": [-0.96, 0.09, 1.46], "H258": [0.81, -0.86, 0.31], "O147": [-2.07, -0.3, -1.27], "Al145": [-0.67, -1.4, -1.78], "O116": [-2.05, 1.2, 0.95], "O179": [2.1, 0.6, -2.15], "Al253": [-1.7, 1.06, -2.4], "Si10": [0.6, 1.27, 2.75], "O217": [1.01, -1.78, -2.23], "O176": [-1.52, -2.88, -2.0], "O119": [-3.11, -2.73, -0.02], "Si3": [-3.28, 2.26, 1.38], "Al160": [1.88, -3.34, -1.98], "O247": [-3.14, 2.06, -2.45], "Al163": [-2.0, -3.98, -0.73], "O121": [-4.1, 2.74, 0.09], "Al151": [-3.05, -3.41, -3.07], "O135": [1.11, -4.68, -2.7], "O203": [-2.91, 5.99, -1.83], "Al150": [-3.92, 5.0, -2.83]}}, "run_times": ["r²SCAN relaxation in our DFT code (255 atoms): 63 s on 16 vCPUs (AMD EPYC).", "r²SCAN single point with a search for lower states in our DFT code, 4 runs (255 to 258 atoms): 109 to 167 s each on 16 vCPUs (AMD EPYC, Intel Xeon).", "sketches of the reaction's routes from a model of springs: 5 s on 2 vCPUs (AMD EPYC).", "searches for saddles and their ends with a learned potential, and not DFT (258 atoms): 157 s on one shared H100.", "r²SCAN single point in our DFT code, 3 runs (258 atoms): 74 to 134 s each on 16 vCPUs (Intel Xeon).", "r²SCAN relaxation of a reaction's end in our DFT code, 4 runs (258 atoms): 119 to 185 s each on 16 vCPUs (AMD EPYC, Intel Xeon).", "r²SCAN elastic band in our DFT code (258 atoms): 968 s on 16 vCPUs (AMD EPYC).", "HSE06 relaxation in our DFT code (255 atoms): 289 s on 16 vCPUs (AMD EPYC).", "HSE06 single point with a search for lower states in our DFT code (255 atoms): 433 s on 32 vCPUs (AMD EPYC).", "HSE06 relaxation of a reaction's end in our DFT code (258 atoms): 737 s on 16 vCPUs (Intel Xeon).", "HSE06 relaxation of a reaction's end in our DFT code (258 atoms): 20 s on one H100.", "HSE06 elastic band in our DFT code (258 atoms): 126 s on one H100.", "HSE06 single point with a search for lower states in our DFT code, 3 runs (258 atoms): 32 to 34 s each on one H100.", "HISS single point with a search for lower states in our DFT code, 3 runs (258 atoms): 46 to 48 s each on one H100.", "HISS single point with a search for lower states in our DFT code (255 atoms): 512 s on 32 vCPUs (AMD EPYC).", "RPBE single point with a search for lower states in our DFT code, 4 runs (255 to 258 atoms): 69 to 220 s each on 16 vCPUs (AMD EPYC, Intel Xeon).", "r²SCAN+rVV10 single point with a search for lower states in our DFT code, 4 runs (255 to 258 atoms): 84 to 221 s each on 16 vCPUs (AMD EPYC, Intel Xeon).", "r²SCAN displacements of hydrogen in our DFT code, 3 runs (258 atoms): 294 to 405 s each on 16 vCPUs (Intel Xeon, Intel Xeon 6975P-C)."]}